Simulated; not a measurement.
{"formula": "C3H10CdCl2O2S", "space_group": "Pna2_1", "property": "effective masses", "method": {"name": "r²SCAN+rVV10 without spin–orbit coupling or phonons, as the bare bands' conductivity masses, averaged over each edge's carriers at 300 K", "program": "The DFT code and BoltzTraP2 26.3.1", "known_error": "We have no test on bands as narrow as its holes', whose masses depend strongly on the functional, and whose real carriers often hop as small polarons, while in our tests the electrons' masses of 12 semiconductors were 8% off HSE06's."}, "notes": ["A carrier's mass is the harmonic mean over directions.", "The distance to the next band is the least at one k-point, among the states within 0.1 eV of the edge.", "Values are capped at 50 mₑ. A heavier mass is only rough, and the interpolation's noise can make it far too light.", "Coordinates of k are in the reciprocal axes of the conventional cell.", "The remaining notes are on the crystal's structure and ground state.", "The gap in r²SCAN+rVV10 is typically 20 to 30% too narrow, by our tests."], "structure": {"cell": {"a": 8.272, "b": 14.225, "c": 7.464}, "sites": [["Cd", "4a", -0.0015, 0.0002, 0.0023], ["H", "4a", 0.0231, 0.5169, 0.3178], ["H", "4a", 0.0705, 0.7657, 0.4943], ["H", "4a", 0.0067, 0.69, 0.3143], ["H", "4a", 0.0945, 0.4899, 0.018], ["H", "4a", 0.092, 0.446, 0.5013], ["H", "4a", 0.1044, 0.3064, 1.0205], ["H", "4a", 0.0571, 0.2295, 0.528], ["H", "4a", 0.2002, 0.1133, 0.7113], ["H", "4a", 0.2115, 0.2039, 0.3704], ["H", "4a", 0.2363, 0.7528, 0.0818], ["C", "4a", 0.0151, 0.6989, 0.4592], ["C", "4a", 0.0274, 0.5096, 0.4628], ["C", "4a", 0.1817, 0.205, 0.5124], ["O", "4a", 0.1999, 0.1111, 0.5794], ["O", "4a", 0.2046, 0.1114, 0.9452], ["S", "4a", 0.1364, 0.6074, 0.5517], ["Cl", "4a", 0.1324, 0.8968, 0.7527], ["Cl", "4a", 0.1678, 0.9193, 0.2541]], "relaxed_in": "r²SCAN+rVV10", "starting_structure": "a measured one from the Crystallography Open Database"}, "values": {"electron_mass_mₑ": 1.1, "electron_masses_by_direction_mₑ": {"along c": 0.62, "along a": 1.2, "along b": 3.4}, "electron_density_of_states_mass_mₑ": 1.2, "effective_density_of_conduction_states_at_300_K_per_cm3": 3.5e+19, "conduction_bottom_at": "Γ", "distance_to_the_next_conduction_band_eV": 0.0, "hole_mass_mₑ": 9.5, "hole_masses_by_direction_mₑ": {"along c": 3.8, "along a": 24, "along b": "over 50"}, "hole_density_of_states_mass_mₑ": 10, "effective_density_of_valence_states_at_300_K_per_cm3": 7.9e+20, "valence_top_at": "zone-boundary point k = (0, 0.5, 0)", "distance_to_the_next_valence_band_eV": 0.0}, "ground_state": {"method": "r²SCAN+rVV10", "program": "dft", "energy_above_hull_meV_per_atom": 116, "magnetic_order": "none"}, "notes_on_the_results": {"notes": ["The valence band comes within 0.02 eV of its top at Γ too.", "Holes, whose edge lies at the zone-boundary point k = (0, 0.5, 0): 3.76 mₑ along c, 24.2 along a and 130 along b, with a harmonic mean of 9.51. Their band comes within 0.02 eV of that edge at Γ, where the gap counts as direct. Their density-of-states mass, with all bands and valleys, is 9.97 mₑ. Two bands meet at the edge, to within 5 meV."]}, "run_times": {"this_property": ["r²SCAN+rVV10 single point with band energies, 6 runs (76 atoms, 18 k-points): from 17 s (bands at 1 k-point) to 4.7 min (bands at 320 k-points) on 16 vCPUs (AMD EPYC), summing to 16 min.", "BoltzTraP2, band interpolation and Boltzmann transport (76 atoms, 14 bands, 284 irreducible k-points): 4 s on 4 vCPUs (AMD EPYC).", "Together these used 4.4 vCPU-hours."]}}